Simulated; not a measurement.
{"material": "amorphous Zr₄₃Si₃₁Ta₂₆ oxide", "family": "amorphous high-κ oxides", "design": {"base": "Zr", "second": "Ta", "second_percent": 26, "third": "Si", "third_percent": 31, "fourth": null, "fourth_percent": 0, "nitrogen": 0}, "nominal_atomic_percent": {"O": 68.05, "Si": 9.9, "Ta": 8.31, "Zr": 13.74}, "method": "One cell of this glass, which learned potentials quenched from the melt and DFT then relaxed. One cell's values scatter about the glass's. Springs kept the hot anions from pairing. So fast a quench leaves more disorder than a real glass has, and the composition may really crystallise or unmix. VASP then calculated the cells in r²SCAN+rVV10 at one k-point, without spin. A cell counts as relaxed if no force is over 0.15 eV/Å. A learned potential proposes how the ions follow a strain or a field, and directions in which it slides are pinned. That can leave one cell's modulus a fifth too high. The moduli are Voigt's averages, an upper bound. Neighbours are counted within 1.32 times the cation's usual distance to its three nearest anions, and their means are over the cations. The mean bond length averages each kind of bond's median. The formation energy is from the elements' crystals and molecules, whose runs had their own cutoff and k-meshes, with no correction. The electrons' responses are plain r²SCAN's. The spectrum is of independent electrons on a finer mesh, with the empty bands raised by HSE06's shift. Tauc's line is fitted where α is 30,000 to 200,000 per cm, and no gap is given where it ends well below the cells' lowest transitions. The index is at 633 nm, from ε∞ in a finite field, with that spectrum's dispersion.", "check_against_measurements": {"summary": "Against measurements on dense films and bulk glasses of oxides and oxynitrides, this method's mean error, and its root-mean-square error in a change, were: density 1% low and 5% (45 cases); Young's modulus 18% low and 21% (29 cases); index 1% high and 3% (34 cases); dielectric constant κ 3% low and 37% (76 cases); Tauc gap 13% low and 23% (31 cases, and 1 with no value). Over amorphous materials of all sorts, they were 1% high and 2% for 50 bond lengths, and 1% high and 13% for 53 coordination numbers. No formation energy or thermal conductivity was compared.", "properties": {"density": {"bar": "met", "least_change_taken_as_resolved": "12%"}, "Young's modulus": {"bar": "missed, with an error in a change of 21% (23% among films), against a bar of 11% and 64% for predicting no change", "least_change_taken_as_resolved": "26%"}, "refractive index": {"bar": "missed, with an error in a change of 4.1% among films, against a bar of 3.5% and 19% for predicting no change", "least_change_taken_as_resolved": "7%"}, "dielectric constant κ": {"bar": "missed, with an error in a change of 37% (45% among films), against a bar of 15% and 90% for predicting no change", "least_change_taken_as_resolved": "57%"}, "Tauc gap": {"bar": "missed, with an error in a change of 23%, against a bar of 9% and 39% for predicting no change", "least_change_taken_as_resolved": "26%"}, "mean bond length": {"bar": "missed, with an error in a change of 2.7% among films, against a bar of 2% and 22% for predicting no change", "least_change_taken_as_resolved": "4%"}, "mean coordination number": {"bar": "missed, with an error in a change of 13% (15% among films), against a bar of 10% and 69% for predicting no change", "least_change_taken_as_resolved": "17%"}}}, "known_limit": "In the comparison with measurements, five of nine films with much La or Zr had a calculated κ of 1.6 to 1.8 times the measured one, though two of LaLuO₃ had a third too little. So a rise in κ that comes from adding either may not be real.", "atoms_in_the_cell": {"O": 66, "Si": 10, "Ta": 8, "Zr": 13}, "density_g_per_cm3": 5.424, "youngs_modulus_gpa": 123.023, "mean_coordination": 5.581, "mean_bond_length_angstrom": 1.971, "formation_energy_ev_per_atom": -3.239, "static_dielectric_constant": 16.344, "refractive_index": 2.0, "tauc_gap_ev": 4.828, "bulk_modulus_gpa": 87.569, "shear_modulus_gpa": 48.593, "electronic_dielectric_constant": 3.875, "hse06_gap_between_levels_at_gamma_ev": 4.572, "failures": [], "structure_from_the_learned_potential": {"cubic_cell_side_angstrom": 10.835, "positions_angstrom": {"O": [[2.775, 6.639, 3.803], [1.277, 3.532, 7.674], [10.574, 0.452, 9.972], [8.04, 8.105, 4.953], [3.58, 8.248, 8.974], [4.176, 4.479, 4.133], [5.888, 2.962, 5.271], [2.157, 8.587, 1.344], [7.394, 8.369, 1.845], [0.021, 7.927, 4.301], [10.557, 9.624, 1.746], [4.648, 6.33, 7.538], [3.63, 3.196, 9.214], [8.089, 4.664, 9.066], [4.745, 8.731, 0.517], [0.667, 5.309, 2.564], [2.947, 10.445, 10.284], [5.504, 2.979, 2.537], [5.693, 1.728, 8.281], [2.595, 3.299, 2.292], [3.468, 1.795, 7.057], [9.792, 6.797, 8.815], [1.31, 0.811, 1.595], [6.306, 0.268, 0.924], [1.989, 10.186, 6.682], [3.777, 1.731, 4.314], [5.488, 7.123, 5.133], [6.556, 8.423, 7.262], [9.052, 6.271, 3.404], [5.197, 9.404, 3.103], [8.974, 4.175, 0.88], [7.605, 6.247, 6.579], [6.567, 0.9, 3.666], [5.12, 6.314, 9.916], [8.01, 3.289, 3.273], [9.977, 4.79, 5.258], [1.406, 1.855, 5.702], [9.748, 1.759, 4.743], [6.677, 5.26, 1.52], [6.591, 2.762, 10.657], [2.76, 9.542, 4.354], [3.614, 4.069, 6.715], [0.175, 4.727, 10.091], [8.994, 1.244, 1.337], [9.311, 2.589, 9.386], [7.573, 0.257, 6.086], [10.726, 2.706, 2.44], [3.795, 1.585, 0.882], [1.785, 4.323, 5.094], [1.548, 2.727, 10.795], [10.74, 8.027, 6.818], [5.864, 4.054, 8.051], [10.285, 0.838, 7.285], [9.343, 9.489, 8.45], [0.737, 8.629, 9.461], [8.606, 10.136, 3.237], [7.554, 6.761, 10.197], [0.233, 10.534, 4.828], [4.858, 10.479, 6.205], [5.313, 10.239, 9.337], [4.504, 6.628, 1.982], [9.756, 7.03, 0.878], [2.452, 7.348, 6.174], [7.963, 0.7, 8.727], [2.577, 5.804, 9.208], [8.065, 2.866, 6.872]], "Si": [[4.849, 2.964, 4.045], [4.104, 9.366, 10.013], [3.888, 6.691, 8.924], [10.792, 1.002, 5.763], [2.322, 2.063, 1.278], [2.163, 3.238, 6.316], [6.842, 7.576, 5.886], [4.53, 2.985, 7.809], [9.587, 0.275, 8.673], [10.411, 8.244, 8.417]], "Ta": [[1.387, 8.759, 5.491], [9.307, 5.826, 10.424], [7.581, 2.794, 8.598], [3.314, 0.377, 5.687], [6.731, 10.28, 2.555], [7.055, 3.523, 1.6], [2.252, 4.862, 3.325], [1.819, 4.082, 9.377]], "Zr": [[9.8, 4.331, 3.329], [7.636, 1.951, 5.052], [10.188, 2.436, 0.323], [1.117, 9.821, 0.188], [9.332, 8.193, 2.626], [5.204, 1.227, 10.448], [10.236, 0.59, 2.803], [9.536, 6.682, 5.439], [3.91, 6.038, 5.621], [6.041, 7.126, 0.87], [6.489, 10.435, 7.509], [6.674, 5.943, 8.447], [3.589, 8.27, 2.592]]}}, "structure_relaxed_by_dft": {"cubic_cell_side_angstrom": 10.672, "positions_angstrom": {"O": [[2.701, 6.745, 3.918], [1.239, 3.403, 7.444], [10.305, 0.487, 10.071], [7.899, 7.949, 4.713], [3.387, 8.072, 8.978], [4.171, 4.451, 4.027], [5.7, 2.859, 5.27], [2.001, 8.378, 1.375], [7.209, 8.095, 1.897], [0.034, 7.789, 4.242], [10.36, 9.469, 1.785], [4.621, 6.386, 7.425], [3.606, 3.035, 9.024], [8.03, 4.652, 8.88], [4.628, 8.452, 0.627], [0.823, 5.23, 2.518], [2.892, 10.283, 10.196], [5.546, 2.887, 2.512], [5.574, 1.758, 8.039], [2.65, 3.313, 2.073], [3.419, 1.983, 6.661], [9.417, 6.832, 8.532], [1.416, 0.693, 1.701], [6.261, 0.168, 0.848], [1.969, 10.048, 6.554], [3.701, 1.649, 4.051], [5.316, 7.032, 4.932], [6.56, 8.192, 7.1], [9.124, 5.978, 3.55], [5.062, 9.253, 3.143], [8.797, 4.188, 0.706], [7.441, 6.052, 6.318], [6.499, 0.866, 3.594], [5.026, 6.126, 9.789], [8.111, 3.396, 3.403], [10.071, 4.764, 5.608], [1.417, 1.722, 5.517], [9.661, 1.854, 4.721], [6.64, 5.091, 1.658], [6.535, 2.752, 10.469], [2.666, 9.455, 4.223], [3.509, 4.197, 6.669], [0.153, 4.574, 9.904], [8.573, 1.658, 1.414], [9.257, 2.383, 9.078], [7.572, 0.242, 6.007], [10.662, 2.604, 2.358], [3.848, 1.532, 0.883], [1.814, 4.128, 4.761], [1.533, 2.53, 10.571], [10.442, 8.173, 6.698], [5.789, 4.092, 7.914], [10.173, 0.82, 7.257], [8.995, 9.558, 8.434], [0.579, 8.549, 9.316], [8.472, 9.987, 3.124], [7.394, 6.689, 10.122], [0.117, 10.36, 4.724], [4.8, 10.369, 6.163], [5.233, 9.991, 9.199], [3.879, 6.155, 1.785], [9.646, 6.92, 0.89], [2.268, 7.21, 6.328], [7.652, 0.795, 8.715], [2.51, 5.609, 9.048], [7.96, 2.886, 6.73]], "Si": [[4.766, 2.896, 3.942], [4.026, 9.175, 9.958], [3.794, 6.549, 8.814], [10.633, 0.974, 5.733], [2.36, 1.951, 1.254], [2.182, 3.154, 6.06], [6.706, 7.404, 5.64], [4.494, 3.03, 7.563], [9.351, 0.578, 8.7], [10.052, 8.328, 8.291]], "Ta": [[1.334, 8.576, 5.434], [9.23, 5.77, 10.208], [7.398, 2.836, 8.447], [3.256, 0.31, 5.442], [6.603, 10.054, 2.49], [7.205, 3.277, 1.691], [2.636, 5.043, 2.828], [1.822, 3.873, 9.126]], "Zr": [[10.141, 4.164, 3.685], [7.517, 1.963, 4.975], [10.047, 2.562, 0.315], [1.039, 9.684, 0.217], [9.158, 7.956, 2.677], [5.186, 1.229, 10.213], [10.114, 0.563, 2.82], [9.404, 6.554, 5.527], [3.724, 5.988, 5.591], [5.945, 6.748, 0.922], [6.479, 10.222, 7.407], [6.622, 6.015, 8.28], [3.449, 8.161, 2.572]]}}, "run_times": ["melt and quench on the learned potential PET-MAD-S 1.6 (with VASP's single points, to correct its pressure), 6 runs (97 to 101 atoms): 6,106 to 6,948 s each on 4 vCPUs (AMD EPYC).", "r²SCAN+rVV10 relaxation in VASP, 6 runs (97 to 101 atoms): 242 to 1,680 s each on 16 vCPUs (AMD EPYC, Intel Xeon).", "r²SCAN response to a field in VASP, 4 runs (97 to 100 atoms): 1,024 to 3,305 s each on 16 vCPUs (AMD EPYC, Intel Xeon).", "r²SCAN+rVV10 force constants in VASP, 4 runs (97 to 100 atoms): 475 to 877 s each on 16 vCPUs (AMD EPYC).", "r²SCAN+rVV10 elastic constants in VASP, 6 runs (97 to 101 atoms): 806 to 1,534 s each on 16 vCPUs (AMD EPYC, Intel Xeon).", "HSE06 levels in VASP, 4 runs (97 to 100 atoms): 160 to 315 s each on 16 vCPUs (AMD EPYC).", "r²SCAN optical spectrum in VASP, 4 runs (97 to 100 atoms): 620 to 913 s each on 16 vCPUs (AMD EPYC)."]}